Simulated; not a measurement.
{"formula": "CaAl4S7", "space_group": "Pmn2_1", "property": "point defect", "of": {"defect": "Co on Al's site", "site": ["Al", "4b", 0.2493, 0.8352, 0.7341]}, "method": {"name": "r²SCAN supercell at one k-point, searched from several starting structures in PBEsol, corrected for its size, and set against HSE06's band edges", "program": "VASP 6.6.1, with our DFT code for the band edges and the permittivity, and pydefect 0.10.1 for the correction", "known_error": "Twenty-nine levels of Ti to Cu, nearly all in tetrahedral semiconductors, were 0.2 eV from measured ones on average, but both in gaps of over 3.5 eV were 0.8 too high; formation energies were 0.5 eV off for Schottky and Frenkel pairs, nearly all in halides, and a like calculation of neutral oxygen vacancies was 0.8 eV off."}, "notes": ["An electron that might trap itself beside it wasn't sought. Only the nearest neighbours are listed, so longer bonds may be left out.", "The remaining notes are on the crystal's structure and ground state.", "The gap in r²SCAN is typically 20 to 30% too narrow, by our tests."], "caution": "Some of these results are doubtful; see the notes after them.", "values": {"stable_charges": null, "transition_levels": null, "formation_energy_with_fermi_level_at_valence_band_top_eV": null, "formation_energy_with_fermi_level_in_mid_gap_eV": null}, "structure": {"cell": {"a": 15.119, "b": 6.263, "c": 6.065}, "sites": [["Ca", "2a", 0, 0.0793, 0], ["Al", "4b", 0.1203, 0.6522, 0.2228], ["Al", "4b", 0.2493, 0.8352, 0.7341], ["S", "2a", 0, 0.812, 0.3603], ["S", "4b", 0.1184, 0.7286, 0.8612], ["S", "4b", 0.1191, 0.3064, 0.3114], ["S", "4b", 0.2448, 0.8176, 0.3543]], "relaxed_in": "r²SCAN", "starting_structure": "a guess, made by putting other elements into another crystal's structure, and relaxing or resizing it with learned potentials"}, "ground_state": {"method": "r²SCAN", "program": "our DFT code", "energy_above_hull_meV_per_atom": 53, "magnetic_order": "none"}, "notes_on_the_results": {"notes": ["Charges from +2 to −4 were calculated, in a supercell of 96 atoms whose images lie 12.5 Å apart. There, at one mean-value k-point, away from Γ, VASP relaxed 41 defect structures with PBEsol, and then, with r²SCAN, the best at each charge that the defect held. A relaxation stops, often at its first step in the second functional, once it is predicted to gain under 4 meV more in the first or 8 meV in the second, and that gain is counted. One that runs out of steps may have up to 50 meV left. The size correction (after Kumagai and Oba) uses a static permittivity of 6.9 to 8.2 by axis. Of two sites it is on the one that is lowest at a charge of 0, by 0.07 eV in PBEsol. Its other charges were started only there, and on another site its levels may differ.", "The band edges are HSE06's, by our DFT code, 4.5 eV apart. Aligned by the mean electrostatic potential, HSE06's valence-band top lies 0.45 eV below r²SCAN's, and its conduction-band bottom 0.16 eV above r²SCAN's, whose gap is 3.92 eV with the supercell's settings. Unless it is said below, a deep level stays put while those edges move, so its depth changes by that edge's shift.", "The defect's levels aren't settled, since at a charge of −4 a run didn't finish or didn't settle.", "The study goes on without counting those runs of the defect, so none of the numbers below is settled. As the Fermi level rises through the gap, the defect's charge goes from +1 to 0, then −1, then −2. (+1/0) lies 0.53 eV above the valence-band top and 3.99 eV below the conduction-band bottom. (0/−1) lies 1.58 eV above the valence-band top and 2.94 eV below the conduction-band bottom. (−1/−2) lies 3.92 eV above the valence-band top and 0.60 eV below the conduction-band bottom.", "At a charge of 0, with four unpaired electrons and 77% of the atoms' spin on one Co, it has 4 S at 2.19 to 2.30 Å, where Al had 4 S at 2.23 to 2.31 Å. At a charge of −1, with three unpaired electrons and 90% of the atoms' spin on one Co, it has 4 S at 2.25 to 2.32 Å, where Al had 4 S at 2.23 to 2.31 Å. At a charge of +1, with three unpaired electrons and 79% of the atoms' spin on one Co, it has 4 S at 2.14 to 2.23 Å, where Al had 4 S at 2.23 to 2.31 Å. At a charge of −2, with two unpaired electrons and 96% of the atoms' spin on one Co, it has 4 S at 2.28 to 2.32 Å, where Al had 4 S at 2.23 to 2.31 Å.", "Formation energy, not settled: 0.59 eV with the Fermi level in mid-gap (0.74 eV at the valence-band top and −2.27 eV at the conduction-band bottom), under the conditions of growth that favour the defect most, with chemical potentials, counted from the elements at 0 K, of −1.02 eV for Co and −2.84 eV for Al, in equilibrium with solid Al₂S₃ from the Materials Project, solid CoS₂ from the Materials Project and solid Co₃S₄ from the Materials Project. Where the energy is below zero, the defect would form until it had moved the Fermi level. These energies put the crystal 53 meV per atom above its competing phases of other formulas, so it is taken as level with them, which narrows the chemical potentials' range or fixes them.", "At a charge of 0 the defect can capture an electron from the conduction-band bottom, which frees 2.94 eV. Its luminescence isn't settled, since its levels aren't, so these numbers are only for information. The atoms then move, by 2.2 amu^½ Å in mass-weighted distance, and give 0.44 eV to phonons, so the emission peaks at 2.50 eV. Of that relaxation, 0.17 eV is the correction for the cell's size, mostly for the ions' polarisation beyond it. The motion and its forces are only those within the cell. By the forces that set off that motion, the phonons' mean energy is 44 meV, and so the Huang–Rhys factor is 9.9. That makes the band 0.33 eV wide at half its height in the cold, and 0.39 eV at 300 K. The two states' parabolas cross 3.6 eV up, which is the classical barrier to capture without light. Any error in HSE06's gap passes into these energies.", "At a charge of −4 at least one starting structure didn't settle, or rearranged the whole cell, and is left out. Where Co has a partly filled d or f shell, its levels are less sure, since r²SCAN misplaces such a shell. The spin isn't settled, since with one unpaired electron the charge of +1 lies only about 0.08 eV higher than with three."]}, "run_times": {"this_property": ["Our DFT code, r²SCAN single point (24 atoms, 18 k-points): 22 s on 4 vCPUs (AMD EPYC).", "Our DFT code, HSE06 single point with band energies (24 atoms, 12 k-points, bands at 5 k-points): 2.7 min on 16 vCPUs (AMD EPYC).", "Our DFT code, r²SCAN single point with band energies (24 atoms, 36 k-points, bands at 4 k-points): 35 s on 4 vCPUs (AMD EPYC).", "Our DFT code, r²SCAN DFPT Γ-point phonons, permittivity and Born charges with their ground state (24 atoms, 18 k-points, further k-points of its own for the field's response): 76 s on 16 vCPUs (AMD EPYC).", "pydefect, finite-size charge corrections, 45 runs: 2 to 4 s each on 4 vCPUs, summing to 1.8 min.", "Its runs, timed or not, include those on the perfect crystal, and any on an element, but not those behind its hull of competing phases."]}}